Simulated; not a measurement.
{"material": "amorphous SiO₂/largely crystalline HfO₂ with an oxide layer of 50% In and 50% Th", "family": "dipole layers between amorphous silica and largely crystalline hafnia", "design": {"dopant": "Th", "codopant": "In", "share": 50}, "added_cations_1e14_per_cm2": {"In": 3.63, "Th": 3.63}, "method": "Learned potentials made this structure. NEP89 quenched the two films, and PET-MAD relaxed them, and then, with every mass set to 25 u, melted the middle of the stack at 5000 K, held it at 3200 K for 4.5 ps, cooled it to 1400 K in 9 ps and then to 100 K, and relaxed it. r²SCAN at 500 eV (PAW, Γ point, dipole correction) then relaxed it for up to 12 steps, towards 0.12 eV/Å. Atoms tagged 0 stayed where the potentials put them, and those tagged 2 moved as one body. The undoped stacks' and crystalline oxides' values were calculated beforehand in the DFT code, with the same PAW files. A threshold shift is the vacuum step of a blank, which is the same stack with a layer of HfO₂, less this stack's.", "check_against_measurements": "This method missed its check: for six elements, differences between mean shifts were 0.32 V off, where 0.25 was allowed and predicting no change gives 0.44. That supports a large change's direction, and not its size. The other quantities are unchecked. No measured shift was compared for In. No measured shift was compared for Th.", "limits": "There is no silicon channel, gate metal or fixed charge, and the layer was put at the interface by hand. The potentials have no explicit long-range electrostatics. PET-MAD's energies favour large dipoles more than r²SCAN's do, so it probably exaggerates differences between layers. The slab's free faces can set its gap. The melt's height is fixed by an assumed volume for each oxide, which the added thickness mostly repeats.", "note": "This is one small glass. Its step scatters from glass to glass by 0.6 to 1.2 V, depending on the layer, so only the mean of many is a prediction. A state's shares are as the DFT code divides it among the atoms, and another division would give other shares.", "zero_of_the_shifts": "The blank only adds HfO₂ to HfO₂, which should shift nothing, yet its vacuum step lies 0.26 ± 0.05 V from that of the stack with no layer, for an unknown cause. So the zero of these shifts is unsure by about that much, and those from the blank were mostly more negative than the measured ones. This layer's mean shift is negative from the blank and positive from the stack with no layer, so the calculation doesn't show which way it moves a threshold.", "threshold_shift_of_all_cells_V": {"mean": -0.2, "standard_error": 0.065, "cells": 126, "mean_from_the_stack_with_no_layer": 0.063}, "r2SCAN": {"vacuum_step_hafnia_less_silica_eV": -2.25, "slab_gap_eV": 3.614, "highest_filled_state_shares": {"Si": 0.02, "O": 0.94, "Hf": 0.02, "Th": 0.01, "In": 0.01}, "lowest_empty_state_shares": {"Si": 0.01, "O": 0.58, "Hf": 0.17, "Th": 0.06, "In": 0.18}, "threshold_shift_V": 0.409, "largest_force_left_eV_per_angstrom": 0.05, "dopants": {"In": {"effective_coordination_number": 4.77, "oxygen_bond_angstrom": 2.104, "share_of_its_oxygens_on_Si": 0.29, "share_of_its_oxygens_on_Hf": 0.62}, "Th": {"effective_coordination_number": 5.66, "oxygen_bond_angstrom": 2.349, "share_of_its_oxygens_on_Si": 0.36, "share_of_its_oxygens_on_Hf": 0.55}}, "Si_O_Si_bridges": 43, "oxygens_on_one_Si": 10, "O_O_bonds": 0}, "structure_from_the_learned_potentials": {"cell_angstrom": [10.5, 10.5, 30.0], "elements": "Si O O O O Si Si O O O Si O Si O O Si Si O Si Si O O O O O O O Si O O Si O O O O O O O Si O Si Si O O Si O Si O O O O Si O O O O Si O O O Si O O Si O O Si O O Si Si Si O O O O Hf O O Hf Hf O O O O O Hf O O O O O Hf O O O Hf O O O O O O Hf O O Hf Hf Hf O O O O O Hf O O Hf Hf Hf O O Hf O O Hf O O O O Hf Hf O O Hf O Hf O Hf Hf O Hf Hf O O O Th Th O In O O O O In O In O O O Th Th O O O In", "tags": "1111101001001000110101010100110100111100100110101001001000011110010110111121112112111211121211222122111121221212211111122222212121221122221222221111111111111111111111", "positions_angstrom": [[10.44, 2.652, 12.138], [7.742, 9.68, 12.44], [2.429, 10.487, 12.083], [10.338, 9.572, 12.093], [0.21, 4.064, 12.921], [1.683, 9.349, 6.178], [9.233, 6.748, 9.896], [3.358, 4.165, 8.774], [4.925, 0.256, 5.936], [8.644, 8.051, 10.677], [9.61, 0.079, 6.363], [5.833, 0.377, 8.403], [2.739, 1.627, 11.637], [0.012, 7.313, 9.055], [5.95, 8.423, 5.606], [5.747, 9.278, 8.673], [7.861, 2.498, 10.244], [4.848, 4.229, 12.242], [7.364, 8.308, 6.451], [6.273, 4.667, 11.631], [2.105, 6.207, 8.022], [1.291, 2.288, 11.372], [8.967, 1.576, 6.185], [10.152, 1.534, 13.261], [4.511, 8.769, 7.727], [5.459, 8.628, 10.143], [7.072, 8.589, 8.034], [4.584, 9.181, 6.133], [7.119, 1.233, 10.951], [3.366, 2.035, 13.065], [1.116, 0.447, 8.483], [5.4, 0.12, 12.746], [8.209, 4.13, 6.875], [3.106, 8.949, 5.455], [8.99, 7.676, 13.365], [1.801, 6.264, 13.237], [6.844, 3.754, 10.384], [7.3, 4.542, 12.878], [8.014, 2.541, 7.107], [8.266, 6.064, 8.775], [8.949, 8.721, 12.113], [0.682, 6.831, 7.65], [0.907, 7.991, 6.572], [4.458, 8.432, 15.011], [6.912, 0.541, 12.405], [1.533, 2.036, 8.468], [8.989, 1.311, 14.376], [8.243, 2.182, 8.679], [2.005, 5.518, 10.793], [2.145, 10.183, 7.49], [6.48, 2.259, 6.699], [1.255, 9.584, 11.342], [10.131, 0.107, 7.92], [10.202, 5.732, 6.994], [6.224, 6.22, 11.07], [7.892, 6.78, 6.281], [8.597, 5.654, 7.225], [3.987, 2.076, 7.508], [8.492, 9.428, 6.043], [9.647, 5.693, 10.999], [2.393, 6.741, 11.832], [4.034, 6.435, 9.55], [9.245, 2.767, 11.07], [5.31, 1.259, 7.14], [0.48, 10.253, 5.484], [3.477, 1.888, 10.195], [3.064, 2.584, 8.707], [1.171, 10.305, 9.93], [7.559, 1.455, 13.589], [2.675, 5.5, 9.341], [4.957, 7.143, 10.657], [1.024, 5.032, 14.006], [8.521, 2.947, 18.579], [7.066, 8.014, 20.011], [1.907, 9.424, 22.731], [9.304, 0.471, 18.759], [0.149, 9.468, 19.226], [7.15, 7.914, 16.575], [8.906, 9.424, 22.729], [5.254, 7.112, 16.195], [1.792, 1.642, 20.402], [3.657, 9.098, 24.544], [5.025, 8.23, 18.067], [4.138, 3.31, 16.83], [0.097, 0.261, 20.907], [1.903, 1.451, 22.529], [3.782, 4.46, 18.403], [2.482, 3.073, 19.219], [9.132, 10.428, 15.272], [5.406, 4.172, 22.73], [7.186, 5.55, 20.954], [8.907, 4.176, 22.733], [5.634, 1.402, 20.492], [3.65, 0.604, 20.783], [3.656, 1.405, 24.484], [0.155, 6.657, 24.494], [3.658, 0.037, 23.013], [0.159, 5.562, 20.72], [7.157, 6.656, 24.489], [1.908, 4.176, 22.728], [7.264, 0.275, 20.861], [7.203, 2.809, 20.816], [0.066, 2.78, 20.366], [5.043, 1.453, 17.171], [0.159, 3.846, 24.543], [3.61, 8.212, 20.464], [5.406, 7.952, 24.12], [0.155, 0.039, 23.014], [7.076, 4.227, 19.402], [7.155, 3.846, 24.545], [2.147, 4.305, 14.857], [0.156, 9.1, 24.543], [8.904, 1.452, 22.533], [5.635, 5.503, 15.145], [1.97, 6.864, 20.411], [6.848, 0.411, 17.151], [3.601, 5.547, 20.843], [8.895, 1.631, 20.409], [8.804, 6.944, 20.357], [8.906, 7.952, 24.12], [8.908, 6.703, 22.535], [3.658, 6.656, 24.492], [5.406, 2.7, 24.119], [5.404, 1.451, 22.533], [0.156, 1.406, 24.486], [3.54, 9.594, 18.937], [7.154, 9.097, 24.544], [10.469, 6.117, 17.183], [5.404, 6.699, 22.536], [5.546, 5.426, 18.78], [8.906, 2.701, 24.119], [1.905, 7.953, 24.123], [1.823, 8.252, 18.668], [0.07, 8.049, 20.609], [0.157, 5.291, 23.02], [5.407, 9.422, 22.727], [3.657, 5.29, 23.018], [7.157, 1.405, 24.49], [6.915, 9.082, 18.239], [7.157, 5.288, 23.018], [1.905, 6.703, 22.539], [1.906, 2.701, 24.115], [7.158, 0.039, 23.016], [3.656, 3.847, 24.543], [2.052, 5.613, 18.784], [5.412, 2.769, 18.96], [9.442, 7.837, 15.766], [4.404, 3.839, 14.416], [3.69, 0.068, 16.982], [5.295, 6.894, 20.397], [5.38, 0.032, 19.028], [8.605, 5.539, 18.929], [10.194, 5.736, 14.646], [3.956, 7.197, 11.973], [1.856, 6.97, 16.935], [9.104, 2.521, 15.48], [8.668, 1.348, 17.038], [0.957, 8.462, 15.846], [3.648, 6.039, 16.895], [1.785, 0.253, 18.959], [3.908, 10.399, 14.267], [0.083, 4.413, 18.665], [5.074, 1.592, 15.172], [1.691, 8.058, 11.242], [9.059, 8.441, 18.368], [8.967, 5.604, 12.895]]}, "structure_after_r2SCAN": {"cell_angstrom": [10.5, 10.5, 30.0], "elements": "Si O O O O Si Si O O O Si O Si O O Si Si O Si Si O O O O O O O Si O O Si O O O O O O O Si O Si Si O O Si O Si O O O O Si O O O O Si O O O Si O O Si O O Si O O Si Si Si O O O O Hf O O Hf Hf O O O O O Hf O O O O O Hf O O O Hf O O O O O O Hf O O Hf Hf Hf O O O O O Hf O O Hf Hf Hf O O Hf O O Hf O O O O Hf Hf O O Hf O Hf O Hf Hf O Hf Hf O O O Th Th O In O O O O In O In O O O Th Th O O O In", "tags": "1111101001001000110101010100110100111100100110101001001000011110010110111121112112111211121211222122111121221212211111122222212121221122221222221111111111111111111111", "positions_angstrom": [[10.386, 2.876, 12.022], [7.41, 9.695, 12.254], [2.193, 10.746, 12.13], [10.072, 9.814, 11.932], [0.138, 4.222, 12.917], [1.683, 9.349, 6.178], [9.198, 6.811, 9.875], [3.358, 4.165, 8.774], [4.925, 0.256, 5.936], [8.547, 8.153, 10.528], [9.61, 0.079, 6.363], [5.833, 0.377, 8.403], [2.591, 1.837, 11.592], [0.012, 7.313, 9.055], [5.95, 8.423, 5.606], [5.747, 9.278, 8.673], [7.791, 2.604, 10.194], [4.754, 4.419, 12.1], [7.364, 8.308, 6.451], [6.23, 4.764, 11.552], [2.105, 6.207, 8.022], [1.207, 2.563, 11.174], [8.967, 1.576, 6.185], [10.19, 1.675, 13.085], [4.511, 8.769, 7.727], [5.421, 8.683, 10.143], [7.072, 8.589, 8.034], [4.584, 9.181, 6.133], [7.035, 1.357, 10.894], [3.118, 2.383, 13.011], [1.116, 0.447, 8.483], [5.215, 0.451, 12.727], [8.209, 4.13, 6.875], [3.106, 8.949, 5.455], [8.854, 7.888, 13.251], [2.067, 6.081, 13.293], [6.766, 3.86, 10.289], [7.22, 4.594, 12.825], [8.014, 2.541, 7.107], [8.266, 6.064, 8.775], [8.732, 8.873, 11.948], [0.682, 6.831, 7.65], [0.907, 7.991, 6.572], [4.402, 8.912, 14.966], [6.751, 0.657, 12.323], [1.533, 2.036, 8.468], [9.007, 1.536, 14.18], [8.243, 2.182, 8.679], [1.939, 5.688, 10.758], [2.145, 10.183, 7.49], [6.48, 2.259, 6.699], [1.099, 9.719, 11.413], [10.131, 0.107, 7.92], [10.202, 5.732, 6.994], [6.235, 6.34, 11.065], [7.892, 6.78, 6.281], [8.597, 5.654, 7.225], [3.987, 2.076, 7.508], [8.492, 9.428, 6.043], [9.592, 5.848, 11.065], [2.349, 6.826, 11.872], [4.06, 6.412, 9.535], [9.142, 2.971, 11.027], [5.31, 1.259, 7.14], [0.48, 10.253, 5.484], [3.447, 1.922, 10.206], [3.064, 2.584, 8.707], [1.215, 10.228, 9.907], [7.559, 1.47, 13.472], [2.675, 5.5, 9.341], [4.933, 7.196, 10.626], [0.921, 5.125, 14.065], [8.61, 3.745, 18.252], [7.128, 8.814, 19.764], [2.001, 10.26, 22.443], [9.423, 1.27, 18.487], [0.238, 10.256, 18.963], [7.242, 8.522, 16.366], [8.999, 10.26, 22.441], [5.378, 7.605, 16.005], [1.871, 2.434, 20.128], [3.751, 9.934, 24.256], [5.086, 8.926, 17.883], [4.21, 3.985, 16.614], [0.182, 1.073, 20.63], [1.997, 2.287, 22.241], [3.876, 5.203, 18.153], [2.54, 3.86, 18.952], [9.238, 10.783, 15.21], [5.5, 5.008, 22.441], [7.265, 6.36, 20.646], [9.001, 5.012, 22.445], [5.73, 2.199, 20.205], [3.74, 1.416, 20.513], [3.75, 2.241, 24.196], [0.249, 7.493, 24.206], [3.752, 0.873, 22.725], [0.258, 6.375, 20.432], [7.25, 7.492, 24.201], [2.001, 5.012, 22.44], [7.365, 1.091, 20.578], [7.311, 3.624, 20.515], [0.147, 3.589, 20.066], [5.096, 2.153, 16.905], [0.253, 4.682, 24.255], [3.648, 9.011, 20.242], [5.5, 8.787, 23.831], [0.249, 0.875, 22.726], [7.178, 5.039, 19.096], [7.249, 4.682, 24.257], [1.853, 4.381, 15.111], [0.249, 9.935, 24.254], [8.998, 2.288, 22.245], [5.64, 6.03, 14.901], [2.041, 7.658, 20.126], [6.921, 1.124, 16.868], [3.73, 6.335, 20.551], [8.984, 2.44, 20.13], [8.899, 7.772, 20.036], [8.999, 8.788, 23.832], [9.001, 7.539, 22.247], [3.752, 7.492, 24.203], [5.5, 3.536, 23.831], [5.498, 2.287, 22.245], [0.25, 2.242, 24.198], [3.624, 10.364, 18.719], [7.248, 9.933, 24.256], [10.644, 6.98, 16.947], [5.498, 7.535, 22.248], [5.662, 6.22, 18.388], [9.0, 3.536, 23.831], [1.999, 8.789, 23.835], [1.906, 9.048, 18.347], [0.196, 8.862, 20.358], [0.25, 6.127, 22.732], [5.501, 10.258, 22.439], [3.751, 6.125, 22.73], [7.251, 2.24, 24.202], [6.977, 9.782, 17.938], [7.251, 6.124, 22.73], [1.999, 7.539, 22.25], [2.0, 3.536, 23.827], [7.251, 0.874, 22.728], [3.75, 4.682, 24.255], [2.166, 6.406, 18.537], [5.5, 3.566, 18.706], [9.551, 8.427, 15.48], [4.189, 4.384, 14.261], [3.733, 0.739, 16.758], [5.368, 7.701, 20.084], [5.458, 0.802, 18.762], [8.729, 6.324, 18.643], [10.174, 6.057, 14.534], [3.897, 7.311, 11.902], [2.044, 7.811, 16.595], [9.076, 2.921, 15.056], [8.694, 2.141, 16.819], [1.143, 9.095, 15.298], [3.668, 6.611, 16.589], [1.872, 1.04, 18.705], [3.702, 10.88, 14.271], [0.223, 5.214, 18.382], [4.991, 2.224, 14.943], [1.493, 8.18, 11.681], [9.118, 9.182, 18.226], [8.825, 5.759, 12.925]]}, "run_times": ["melt and quench of 2 cells with the learned potential PET-MAD, 64 runs (166 atoms): 2,127 to 7,478 s each on 4 vCPUs (AMD EPYC, Intel Xeon).", "r²SCAN relaxation, 128 runs (166 atoms): 109 to 1,569 s each on 16 vCPUs (AMD EPYC, Intel Xeon).", "HSE06 single point, 4 runs (166 atoms): 486 to 1,029 s each on 16 vCPUs (AMD EPYC, Intel Xeon)."]}